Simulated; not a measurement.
{"formula": "Cs2Hg3Sn2S8", "space_group": "P-1", "property": "Seebeck coefficient against doping and temperature", "of": {"carriers": "holes"}, "method": {"name": "Boltzmann equation at a constant relaxation time, on HSE06's bands with spin–orbit coupling, as our own script fitted them to its levels and r²SCAN's", "program": "The DFT code and BoltzTraP2 26.3.1", "known_error": "In our only tests with gaps over 1 eV in r²SCAN, on three oxides and TiCoSb, whose gaps reach 2.2 eV, it fell short of all 14 measured coefficients, typically by a third. Our checks add no k-points between the lines that a note describes, so a value can occasionally be off by several times what they show, above all where many bands cross near an edge, as in a supercell."}, "notes": ["Each mass is that of one parabolic band with as many holes and the same conductivity or Seebeck coefficient.", "The values without an axis are for grains of all orientations side by side. In so low a symmetry the axes are the conductivity's principal ones, which are found anew at each doping and temperature.", "While one sign of carrier conducts, the coefficient depends on how the relaxation time changes with energy, and not on its length. The second set of values has scattering in proportion to the density of states, which in doped crystals missed measurements by more, nearly always falling short, and sometimes had the wrong sign.", "The highest power factor is sought among the dopings of 10¹⁷ to 10²¹ per cm³ that give the coefficient the carriers' own sign, and leave the Fermi level within 0.5 eV of the gap.", "Doping only moves the Fermi level in the static crystal's bands, which is crude at 10²¹ per cm³. Phonon drag and polarons are left out, and whether the crystal can be so doped or so heated isn't calculated.", "The remaining notes are on the crystal's structure and ground state.", "The gap in r²SCAN+rVV10 is typically 20 to 30% too narrow, by our tests."], "values": {"net_doping_per_cm3": [1e+18, 1e+19, 1e+20, 1e+21], "seebeck_coefficient_microvolt_per_K": {"300 K": [577, 380, 196, 67], "600 K": [683, 485, 291, 122], "900 K": [742, 543, 347, 162]}, "seebeck_coefficient_with_scattering_by_density_of_states_microvolt_per_K": {"300 K": [514, 316, 130, 14], "600 K": [607, 409, 215, 49], "900 K": [667, 469, 272, 90]}, "seebeck_coefficient_by_axis_microvolt_per_K": {"best conducting": {"300 K": [582, 385, 201, 70], "600 K": [686, 488, 294, 118], "900 K": [737, 539, 342, 153]}, "second": {"300 K": [564, 367, 180, 49], "600 K": [667, 469, 276, 120], "900 K": [743, 544, 349, 180]}, "third": {"300 K": [569, 372, 186, 82], "600 K": [696, 499, 307, 155], "900 K": [775, 577, 381, 201]}}, "conductivity_over_relaxation_time_1e18_per_ohm_m_s": {"300 K": [0.02, 0.2, 1.9, 14], "600 K": [0.015, 0.15, 1.4, 11], "900 K": [0.011, 0.11, 1.1, 8.8]}, "conductivity_over_relaxation_time_by_axis_1e18_per_ohm_m_s": {"best conducting": {"300 K": [0.042, 0.42, 4.0, 32], "600 K": [0.033, 0.33, 3.2, 25], "900 K": [0.024, 0.24, 2.3, 19]}, "second": {"300 K": [0.012, 0.12, 1.1, 6.4], "600 K": [0.008, 0.08, 0.76, 5.3], "900 K": [0.0057, 0.056, 0.55, 4.5]}, "third": {"300 K": [0.0048, 0.048, 0.44, 2.9], "600 K": [0.0036, 0.035, 0.34, 2.8], "900 K": [0.0029, 0.029, 0.29, 2.6]}}, "fermi_level_below_the_valence_band_top_eV": {"300 K": [-0.11, -0.05, 0.02, 0.14], "600 K": [-0.29, -0.17, -0.04, 0.11], "900 K": [-0.49, -0.32, -0.13, 0.07]}, "conductivity_mass_in_electron_masses": {"300 K": [1.4, 1.4, 1.5, 2.0], "600 K": [1.9, 1.9, 2.0, 2.5], "900 K": [2.6, 2.6, 2.7, 3.2]}, "seebeck_mass_in_electron_masses": {"300 K": [1.9, 1.9, 2.0, 2.3], "600 K": [2.2, 2.2, 2.2, 2.3], "900 K": [2.3, 2.3, 2.3, 2.3]}, "highest_power_factor_over_relaxation_time_1e10_W_per_m_K2_s": {"300 K": 8.2, "600 K": 18, "900 K": 23}, "doping_at_that_power_factor_per_cm3": {"300 K": 3e+20, "600 K": 5e+20, "900 K": 8e+20}, "seebeck_coefficient_at_that_power_factor_microvolt_per_K": {"300 K": 122, "600 K": 163, "900 K": 177}, "gap_of_these_bands_eV": 2.63}, "structure": {"cell": {"a": 6.818, "b": 7.895, "c": 9.124, "alpha": 107.66, "beta": 92.71, "gamma": 109.44}, "sites": [["Cs", "2i", 0.3877, 0.5423, 0.7524], ["Hg", "1a", 0, 0, 0], ["Hg", "2i", 0.1652, 0.9135, 0.622], ["Sn", "2i", 0.2432, 0.8328, 0.2379], ["S", "2i", -0.0068, 0.6987, -0.0036], ["S", "2i", 0.1662, 0.6364, 0.3982], ["S", "2i", 0.2272, 0.1362, 0.3842], ["S", "2i", 0.4245, 0.1385, 0.8507]], "relaxed_in": "r²SCAN+rVV10", "starting_structure": "a calculated one from the Materials Project"}, "ground_state": {"method": "r²SCAN+rVV10", "program": "dft", "energy_above_hull_meV_per_atom": 0, "magnetic_order": "none"}, "notes_on_the_results": {"notes": ["The bands are r²SCAN's, corrected by a fit to HSE06's own levels at 37 k-points. Near the edges the fit misses a point that is left out of it by about 5 meV, on average.", "The bands have a gap of 2.63 eV, against a gap of 2.04 eV in r²SCAN with spin–orbit coupling.", "Within 0.3 eV of their top, the valence bands have maxima at the zone-boundary point k = (0, 0, 0.5) (one valley), at Γ (one valley, 0.14 eV lower), at the zone-boundary point k = (0.5, 0, −0.5) (one valley, 0.24 eV lower) and at the zone-boundary point k = (0, 0.5, −0.5) (one valley, 0.25 eV lower). Here k is in the reciprocal axes of the conventional cell. Valleys with a barrier of under 15 meV between them count as one. Where two bands cross, the interpolation can make the crossing look like a valley.", "The sums count the calculated bands' states within 1.2 eV of the band edges, with BoltzTraP2's limit on the Fermi function's argument (fd._FD_XMAX) set to 60. For the second set, our script finds the mean squared velocity at each energy in bins of 0.005 meV, on up to eight randomly shifted k-meshes.", "BoltzTraP2 interpolated the bands from 1,387 k-points that symmetry leaves distinct, and misses further points near the edges by about 1 meV. The crystal's lattice planes lie up to 8.6 Å apart, so each k-point near a band edge was put on a line of 16 across the zone, at right angles to those planes. As a check, the sums were repeated with lines of half as many, and with a Fourier series that is smoother from one line to the next, each time with other random shifts. That changes the given tables of Seebeck coefficients and conductivities by 4% or less, with a coefficient's size taken as at least 86 μV/K and at most 500."]}, "run_times": {"this_property": ["r²SCAN single point (15 atoms, 24 k-points): 9 s on 4 vCPUs (AMD EPYC).", "r²SCAN single point (15 atoms, 100 k-points): 10 s on 16 vCPUs (AMD EPYC).", "r²SCAN single point with band energies (15 atoms, 24 k-points, bands at 106 k-points): 18 s on 16 vCPUs (AMD EPYC).", "r²SCAN single point with band energies (15 atoms, 24 k-points, bands at 14 k-points): 12 s on 4 vCPUs (AMD EPYC).", "r²SCAN+SOC single point with band energies, 6 runs (15 atoms, 24 k-points): from 11 s (bands at 8 k-points) to 1.8 min (bands at 76 k-points) on 16 vCPUs, summing to 4.8 min.", "Gaussian-process model of a hybrid's correction to the bands, 3 runs: 2 s each on 4 vCPUs (Intel Xeon), summing to 6 s.", "HSE06+SOC single point with band energies, 3 runs (15 atoms, 12 k-points, light settings): from 64 s (bands at 12 k-points) to 2.5 min (bands at 9 k-points) on 32 vCPUs, summing to 5.2 min.", "r²SCAN+SOC single point with band energies, 12 runs (15 atoms, 24 k-points): from 59 s to 3.1 min (both of those: bands at 98 k-points) on 16 vCPUs (Intel Xeon), summing to 18 min.", "BoltzTraP2, band interpolation and Boltzmann transport, 3 runs (15 atoms, 14 bands): from 18 s (1,387 irreducible k-points) to 26 s (695 irreducible k-points) on 4 vCPUs (AMD EPYC), summing to 68 s.", "BoltzTraP2, band interpolation and search for valleys (15 atoms, 14 bands, 221 irreducible k-points): 4 s on 4 vCPUs (AMD EPYC).", "Together these used 9.1 vCPU-hours."]}}